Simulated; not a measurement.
{"formula": "LiClO4", "space_group": "Pnma", "property": "relaxed structure and ground state", "method": {"name": "r²SCAN+rVV10", "program": "dft", "in_general": "The crystal is relaxed with density functional theory in a plane-wave PAW code, using r²SCAN+rVV10, with spin. That is r²SCAN, a meta-GGA functional, with the nonlocal rVV10 term for dispersion forces. DFT starts from a learned potential's guess (PET-MAD or PET-OMat) where that lies near the starting structure, and from the starting structure too where the guess goes far. A few collinear magnetic orders are tried wherever a moment survives, and the relaxation keeps the starting symmetry unless such an order lowers it. All this is at 0 K, for perfectly ordered crystals, without zero-point energy, spin–orbit coupling or a Hubbard U."}, "values": {"volume_Å3_per_atom": 11.41, "density_g_per_cm3": 2.58, "formation_energy_eV_per_atom": -0.706, "cohesive_energy_eV_per_atom": 3.09, "band_gap_eV": 7.01, "least_direct_gap_eV": 7.08, "magnetic_order": "none"}, "structure": {"cell": {"a": 8.614, "b": 6.657, "c": 4.774}, "sites": [["Li", "4a", 0, 0, 0], ["Cl", "4c", 0.1826, 0.25, 0.4675], ["O", "4c", 0.1327, 0.25, 0.7569], ["O", "4c", 0.3518, 0.25, 0.4521], ["O", "8d", 0.1269, 0.0713, 0.3314]], "relaxed_in": "r²SCAN+rVV10", "starting_structure": "a measured one from the Crystallography Open Database", "before_relaxation": {"space_group": "Pnma", "cell": {"a": 8.657, "b": 6.913, "c": 4.832}, "sites": [["Li", "4a", 0, 0, 0], ["Cl", "4c", 0.1826, 0.25, 0.4581], ["O", "4c", 0.129, 0.25, 0.7395], ["O", "4c", 0.3499, 0.25, 0.4533], ["O", "8d", 0.1291, 0.0793, 0.3211]]}}, "measured": ["Measured at an unlisted temperature: a = 8.657 Å, b = 6.913 Å and c = 4.832 Å (Wickleder, Zeitschrift für anorganische und allgemeine Chemie 629, 1466, 2003; COD 1536552). The relaxed volume is 5.3% smaller. In the measured cell, the relaxed fractional coordinates put every atom within 0.09 Å of its measured place."], "notes_on_the_results": {"notes": ["Relaxed LiClO₄: space group Pnma, 24 atoms in the primitive cell, 11.41 Å³ per atom, 2.58 g/cm³", "Neighbours: Li has 6 O (2 at 1.98, 2 at 2.11 and 2 at 2.33 Å) [LiO₆ octahedron, uneven bonds, angles 78 to 102°]. Cl has 4 O (2 at 1.44, 1 at 1.45 and 1 at 1.46 Å). O1 has 1 Cl at 1.45 Å and 2 Li at 2.33 Å. O2 has 1 Cl at 1.46 Å and 2 Li at 2.11 Å. O3 has 1 Cl at 1.44 Å and 1 Li at 1.98 Å. The shortest Li–Li distance is 3.33 Å.", "Formation energy: −0.706 eV per atom, from bcc Li (space group Im-3m), Cl₂ molecules and O₂ molecules.", "Cohesive energy: 3.09 eV per atom, from free atoms. The elements' own are Li 1.62, Cl 1.31, O 2.85. The calculated values leave out spin–orbit coupling, which hardly changes the cohesive energy of this crystal. That estimate has only the changes in the elements' own cohesive energies.", "Magnetism: no moments survive from a start with parallel spins.", "Band gap (r²SCAN+rVV10): 7.01 eV, indirect, from the zone-boundary point k = (0, 0.5, 0) to Γ. The least direct gap is 7.08 eV, at Γ. Here k is in the reciprocal axes of the conventional cell."]}, "run_times": {"this_calculation": ["The learned potential PET-MAD, first guess at the structure, which DFT may not use (24 atoms): 15 s on 4 vCPUs (AMD EPYC).", "r²SCAN+rVV10 single point (24 atoms, 36 k-points, spin-polarised): 24 s on 4 vCPUs (Intel Xeon).", "r²SCAN+rVV10 single point (24 atoms, 144 k-points): 11 s on 16 vCPUs (AMD EPYC).", "r²SCAN+rVV10 relaxation (24 atoms, 36 k-points, 8 steps): 12 s on 16 vCPUs (AMD EPYC).", "r²SCAN+rVV10 single point with band energies, 2 runs (24 atoms, 36 k-points): 11 s (bands at 16 k-points) and 27 s (bands at 69 k-points) on 16 vCPUs (Intel Xeon).", "Together these used 19 vCPU-minutes."]}}